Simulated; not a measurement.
{"formula": "KLuPo2", "space_group": "P6_3/mmc", "property": "refractive index and optical absorption", "method": {"name": "r²SCAN with spin–orbit coupling, by independent particles, with the shift that would give HSE06's gap without the coupling, and without excitons, local fields or phonons", "program": "dft", "known_error": "In our tests it missed 15 measured gaps of compounds of Tl, Pb or Bi by 0.4 eV on average, mostly too low, and eight refractive indices were 4% too high."}, "notes": ["Each transition is smeared by 0.1 eV, which limits how well an onset is placed.", "The remaining notes are on the crystal's structure and ground state.", "Nearly all the compounds of Po from which the hull is built are copies of like elements' compounds, so a missing competing phase is likelier than usual.", "Without spin–orbit coupling, the gap in r²SCAN+rVV10 of a compound of Pb, Bi or Po can be far wider than the real one, as it is in PbTe and Bi₂Te₃.", "With spin–orbit coupling a gap in r²SCAN+rVV10 is usually too narrow, so it needn't be nearer the real one than the gap without."], "values": {"refractive_index_at_long_wavelengths": 2.86, "electronic_permittivity": 8.16, "refractive_index_at_589_nm": 3.68, "refractive_index_at_589_nm_by_polarisation": {"across c": 3.86, "along c": 3.3}, "birefringence_at_long_wavelengths": 0.264, "birefringence_at_589_nm": 0.558, "abbe_number": null, "onset_of_direct_absorption_at_1_per_μm_eV": 1.52, "onset_above_band_gap_eV": 0.59, "onset_of_direct_absorption_at_10_per_μm_eV": 1.92, "direct_absorption_at_589_nm_per_μm": 23, "efficiency_of_an_ideal_solar_cell_0.5_μm_thick_by_direct_absorption_percent": 17.2}, "structure": {"cell": {"a": 4.477, "c": 16.715}, "sites": [["K", "2c", "1/3", "2/3", 0.25], ["Lu", "2a", 0, 0, 0], ["Po", "4f", "1/3", "2/3", 0.6044]], "relaxed_in": "r²SCAN+rVV10", "starting_structure": "a guess, made by putting other elements into a structure that a learned potential had relaxed, and scaling its cell"}, "ground_state": {"method": "r²SCAN+rVV10", "program": "dft", "energy_above_hull_meV_per_atom": 8, "magnetic_order": "none"}, "notes_on_the_results": {"notes": ["Every transition is moved up by 0.09 eV, which without the coupling would make the least direct gap 2.13 eV, as in HSE06. The coupling narrows r²SCAN's least direct gap by 0.81 eV, to 1.23 eV, which the shift makes 1.32 eV. It narrows r²SCAN's band gap by 0.81 eV, and the same change turns the 1.75 eV in HSE06 into 0.94 eV.", "Some polarisation reaches 1 per μm at 1.49 eV, and at 1.76 eV all of them do, a spread of 0.27 eV. By axis, it is first reached at 1.49 eV across c and 1.76 eV along c.", "Up to 8 eV, the mean ε₂, smoothed by 0.1 eV, has peaks of 9.4 at 2.3 eV and 8.5 at 5.6 eV.", "Light of 589 nm lies above the direct gap, so the index there is the real part of a complex one, which we haven't tested and which can change fast with the wavelength. The mean index doesn't rise from 656 nm to 486, where it is 3.82 and 2.72, so it has no Abbe number.", "Sunlight (AM1.5G) offers 51.6 mA/cm² above the band gap of 0.94 eV, of which a film 500 nm thick on a mirror, with no reflection at its front, absorbs 29.5 by direct transitions. With only the radiative loss of a perfect absorber with that gap, a film's efficiency would be 17.2%. With so indirect a gap a real film also absorbs with a phonon's help, as silicon does, and could be far more efficient.", "Without the coupling, by the same functional and shift, absorption would reach 1 per μm at 2.28 eV, which is 0.53 eV above its band gap of 1.75 eV; the spread between polarisations would be 0.23 eV; the index at 589 nm would be 3.29; a film's efficiency would be 12.9%.", "The remaining notes are on the crystal's structure and ground state.", "The crystal lies 8 meV per atom above another structure of this formula, one built by analogy with a form of KErTe₂, in space group R-3m."]}, "run_times": {"this_property": ["r²SCAN single point, 2 runs (8 atoms): 7 s (50 k-points) and 15 s (243 k-points) on 4 vCPUs (AMD EPYC).", "r²SCAN single point with band energies, 3 runs (8 atoms, 50 k-points): from 11 s (bands at 10 k-points) to 17 s (bands at 45 k-points) on 4 vCPUs (AMD EPYC), summing to 42 s.", "HSE06 single point with band energies (8 atoms, 72 k-points, bands at 1 k-point): 1.7 min on 16 vCPUs (Intel Xeon).", "r²SCAN+SOC single point with band energies (8 atoms, 50 k-points, with a search for the band edges over many further k-points): 1.9 min on 16 vCPUs (AMD EPYC).", "r²SCAN+SOC single point with independent-particle optics (8 atoms, 98 k-points, 6,272-point k-mesh for the optics, 120 empty bands): 35 min on 32 vCPUs (Intel Xeon).", "r²SCAN single point with independent-particle optics (8 atoms, 98 k-points, 6,272-point k-mesh for the optics, 60 empty bands): 2.9 min on 16 vCPUs (AMD EPYC).", "r²SCAN single point with independent-particle optics (8 atoms, 98 k-points, 60 empty bands, k·p interpolation between the k-points): 6.2 min on 4 vCPUs (AMD EPYC).", "Together these used 21 vCPU-hours."]}}